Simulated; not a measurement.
{"formula": "Ba2ZnPuS5", "space_group": "Cmc2_1", "property": "electric field gradients and quadrupole couplings", "method": {"name": "r²SCAN+rVV10", "program": "dft", "known_error": "In our tests on 74 crystals, none a known magnet or with a U, 83 quadrupole couplings lay typically 10% from the measured ones, but small ones can be far off, and in four salts with nearly degenerate d orbitals Fe's Mössbauer splittings were mostly 1.6 to 3 times too large."}, "notes": ["The gradients are for atoms at rest. Vzz is the tensor's principal value of largest size. A coupling is the size of eQVzz/h, for the isotope's tabulated quadrupole moment Q (Stone, IAEA, INDC(NDS)-0833, 2021). A site's number counts its element's sites in the structure's order.", "Spin–orbit coupling is left out, which can move the gradients at and beside Pu. In our tests it moved some heavy elements' by next to nothing, and Bi's in Bi₂Se₃ by over half.", "The gradients are those of the magnetic state, whose order, uneven filling of the orbitals or slight distortion can give a site a gradient or an asymmetry that the structure's symmetry forbids. Where it makes a site's atoms differ, the largest is given. An NQR line leaves out the hyperfine field of that order, which would split it.", "The remaining notes are on the crystal's structure and ground state.", "A partly filled 5f shell has several states in r²SCAN, and a calculation can end in one that is up to 0.1 eV per atom above the lowest, with another gap and another ranking of the magnetic orders.", "r²SCAN puts the filled 5f levels of plutonium too high and the empty ones too low, so the real gap may be much wider than r²SCAN's.", "With spin–orbit coupling a gap in r²SCAN+rVV10 is usually too narrow, so it needn't be nearer the real one than the gap without.", "r²SCAN+rVV10 can choose the wrong magnetic order, or give one to a crystal that really has none."], "caution": "Some of these results are doubtful; see the notes after them.", "values": {"sites": {"Ba1": {"Vzz_1e21_V_per_m2": -8.78, "asymmetry": 0.8, "isotope": "137Ba", "quadrupole_coupling_size_MHz": 50.1, "highest_NQR_line_MHz": 27.6}, "Ba2": {"Vzz_1e21_V_per_m2": 6.5, "asymmetry": 0.16, "isotope": "137Ba", "quadrupole_coupling_size_MHz": 37.1, "highest_NQR_line_MHz": 18.6}, "Zn": {"Vzz_1e21_V_per_m2": 5.52, "asymmetry": 0.74, "Vzz_axis": "towards a neighbouring S", "isotope": "67Zn", "quadrupole_coupling_size_MHz": 16.3, "highest_NQR_line_MHz": 4.5}, "Pu": {"Vzz_1e21_V_per_m2": null}, "S1": {"Vzz_1e21_V_per_m2": 6.82, "asymmetry": 0.2, "isotope": "33S", "quadrupole_coupling_size_MHz": 11.5, "highest_NQR_line_MHz": 5.77}, "S2": {"Vzz_1e21_V_per_m2": -2.16, "asymmetry": 0.08, "isotope": "33S", "quadrupole_coupling_size_MHz": 3.62, "highest_NQR_line_MHz": 1.81}, "S3": {"Vzz_1e21_V_per_m2": 2.25, "asymmetry": 0.12, "isotope": "33S", "quadrupole_coupling_size_MHz": 3.77, "highest_NQR_line_MHz": 1.89}, "S4": {"Vzz_1e21_V_per_m2": -0.33, "asymmetry": 0.99, "isotope": "33S", "quadrupole_coupling_size_MHz": 0.552, "highest_NQR_line_MHz": 0.318}, "S5": {"Vzz_1e21_V_per_m2": 7.31, "asymmetry": 0.2, "isotope": "33S", "quadrupole_coupling_size_MHz": 12.3, "highest_NQR_line_MHz": 6.18}}}, "structure": {"cell": {"a": 4.121, "b": 17.729, "c": 12.725}, "sites": [["Ba", "4a", 0, 0.1123, 0], ["Ba", "4a", 0, 0.1245, 0.3664], ["Zn", "4a", 0, 0.4444, 0.2545], ["Pu", "4a", 0, 0.2008, 0.6692], ["S", "4a", 0, 0.0482, 0.6584], ["S", "4a", 0, 0.2936, 0.031], ["S", "4a", 0, 0.3103, 0.311], ["S", "4a", 0, 0.3477, 0.6807], ["S", "4a", 0, 0.5016, 0.4128]], "relaxed_in": "r²SCAN+rVV10", "starting_structure": "a calculated one from the Alexandria database"}, "ground_state": {"method": "r²SCAN+rVV10", "program": "dft", "energy_above_hull_meV_per_atom": 5, "magnetic_order": "ferromagnetic"}, "notes_on_the_results": {"notes": ["In 10²¹ V/m², Vzz comes out as +19.1 (asymmetry 0.37) at Pu. That isn't given as a value, since the f shell may be partly filled, and this calculation can't be relied on for which of its orbitals are filled.", "Where the asymmetry is near 1, Vzz's sign and axis say little.", "The remaining notes are on the crystal's structure and ground state.", "The ground state's moments on plutonium are the spins alone, without the orbital moments that spin–orbit coupling brings. The real moments on plutonium, and their order, may be quite different, or they may vanish."]}, "run_times": {"this_property": ["r²SCAN+rVV10 single point with electric field gradients (18 atoms, 120 k-points, spin-polarised): 2.4 min on 16 vCPUs (Intel Xeon)."]}}